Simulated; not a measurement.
{"formula": "Sc2Pd5Pt", "space_group": "Pbam", "property": "orbital make-up of the electronic states", "method": {"name": "r²SCAN, with Löwdin's projections of the states", "program": "our DFT code", "known_error": "In our tests on 61 crystals, our DFT code and VASP agreed within 0.05 eV on a centre and 1 point on a share nine times in ten, but another choice of orbitals often changes a share by 10 to 60% of itself, and typically moves a centre by 0.1 eV, or by 0.3 for an early metal's d and 0.7 for a metal's p."}, "notes": ["Our DFT code projects the states on free atoms' orbitals, made orthogonal by Löwdin's method, and our own script averages over energy, so counts and shares are approximate.", "A shell's centre is the mean energy of the middle 80% of its filled states, over all its element's atoms, and its marks are the means around their 10% and 90% points. Its count includes its share of the bonds, so a formally empty shell has one too.", "Energies are from the Fermi level, and states are counted down to −12 eV, or −17 for Sc 3d. A shell may have gaps between its marks, so its centre is a mean and needn't be a level. Weight in a distant band can pull a mark far out, and the centre too.", "Densities of states are of both spins, and are converged to about 5%, except beside narrow peaks and in dips. Those at the Fermi level are averaged over about 0.1 eV, so beside a steep edge they take in its tail.", "The rest of the states lies in shells that aren't named, such as most elements' outer s, or in no orbital, as between the atoms. Most metals' empty p shells aren't projected on, so their neighbours' counts and shares take in part of that weight.", "The d shell of Sc is wide enough to take in part of the neighbours' states, so its weight in the filled states and at the Fermi level can be too high.", "These states are calculated without spin–orbit coupling, which would split Pt 5d."], "values": {"filled_shells": {"Sc 3d": {"electrons_per_atom": 1.7, "centre_eV": -2.67, "lower_mark_eV": -4.7, "upper_mark_eV": -0.4}, "Pd 4d": {"electrons_per_atom": 9.3, "centre_eV": -2.77, "lower_mark_eV": -4.5, "upper_mark_eV": -1.0}, "Pt 5d": {"electrons_per_atom": 9.0, "centre_eV": -3.03, "lower_mark_eV": -4.7, "upper_mark_eV": -0.9}}, "states_at_the_fermi_level_per_eV_per_atom": 0.65, "mean_states_per_eV_per_atom_in_ranges_from_the_fermi_level": {"−1.5 to 0 eV": 0.98, "−0.3 to 0 eV": 0.89, "0 to 0.3 eV": 0.42, "0 to 1.5 eV": 0.16}, "shares_at_the_fermi_level_percent": {"Pd 4d": 51, "Sc 3d": 15, "Pt 5d": 14, "the rest": 21}, "states_at_the_fermi_level_per_eV_per_atom_of_its_element": {"Sc 3d": 0.38, "Pd 4d": 0.52, "Pt 5d": 0.7}}, "structure": {"cell": {"a": 5.618, "b": 11.24, "c": 3.978}, "sites": [["Sc", "4g", 0.2479, 0.3761, 0], ["Pd", "2b", 0, 0, 0.5], ["Pd", "4g", 0.2503, 0.6255, 0], ["Pd", "4h", -0.0002, 0.25, 0.5], ["Pt", "2d", 0, 0.5, 0.5]], "relaxed_in": "r²SCAN", "starting_structure": "a calculated one from the Alexandria database"}, "ground_state": {"method": "r²SCAN", "program": "our DFT code", "energy_above_hull_meV_per_atom": 2, "magnetic_order": "none"}, "notes_on_the_results": {"notes": ["Within 1.5 eV of the Fermi level the density of states, per eV and atom and averaged over about 0.1 eV, is highest (1.60) at the lower end of that range. Within 1.5 eV of the Fermi level it is lowest (0.049) at +1.10 eV."]}, "run_times": {"this_property": ["Our DFT code, r²SCAN single point with density of states (16 atoms, 252 k-points, 1,224-point k-mesh for the density of states): 2.4 min on 16 vCPUs (Intel Xeon)."]}}